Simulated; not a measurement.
{"formula": "YFeO3", "space_group": "Pnma", "property": "band gap and magnetic moments under pressure", "method": {"name": "r²SCAN+U (U = 2.5 eV on Fe), from cells of slightly less and more volume with the shape and atoms relaxed, at 0 K", "program": "dft", "known_error": "In our tests of r²SCAN on nine mostly stiff crystals without moments, the gap's dE/d ln V was on average 1.0 eV from the measured one and its dE/dP 7 meV per GPa, though a soft crystal's error per GPa can be many times that, and those tests say nothing of a magnet's slopes."}, "notes": ["The remaining notes are on the crystal's structure and ground state.", "In our tests on oxides, the gap in r²SCAN with a U missed measured ones by 0.5 eV on average, and was about as often too wide as too narrow.", "r²SCAN+U can choose the wrong magnetic order, or give one to a crystal that really has none."], "caution": "Some of these results are doubtful; see the notes after them.", "values": {"gap_slope_with_pressure_meV_per_GPa": null, "gap_slope_with_log_volume_eV": null, "least_direct_gap_slope_with_log_volume_eV": null, "log_moment_slope_with_log_volume": 0.12, "hydrostatic_bulk_modulus_GPa": 193}, "structure": {"cell": {"a": 5.602, "b": 7.628, "c": 5.286}, "sites": [["Y", "4c", 0.0687, 0.25, 0.4811], ["Fe", "4a", 0, 0, 0], ["O", "4c", 0.459, 0.25, 0.6128], ["O", "8d", 0.1958, 0.558, 0.6929]], "relaxed_in": "r²SCAN+U (U = 2.5 eV on Fe)", "starting_structure": "a measured one from the Crystallography Open Database"}, "ground_state": {"method": "r²SCAN+U", "program": "dft", "energy_above_hull_meV_per_atom": 0, "band_gap_eV": 2.69, "magnetic_order": "antiferromagnetic"}, "notes_on_the_results": {"notes": ["With 2% less and more volume (steps of 0.02 in ln V), and the shape and atoms relaxed, in the same magnetic order, the pressure changes by +4.03 and −3.69 GPa, which is a bulk modulus of 193 GPa. Each 1% of volume changes a by 0.26%, b by 0.40% and c by 0.34%.", "The r²SCAN+U gap changes by −14 meV when squeezed and by +5 meV when stretched. Those make no single slope. The squeezed side alone gives a dE/d ln V of 0.70 eV and the stretched side 0.26, and neither counts as a result.", "The least direct gap changes by −14 meV when squeezed and by +5 meV when stretched. Those make no single slope. The squeezed side alone gives a dE/d ln V of 0.70 eV and the stretched side 0.26, and neither counts as a result.", "The integral of the spin density's size, which is 0.89 μB per atom, changes by −0.25% when squeezed and by +0.23% when stretched, so d ln m/d ln V is 0.12."]}, "run_times": {"this_property": ["r²SCAN+U relaxation in a fixed cell, 8 runs (20 atoms, 180 k-points, spin-polarised): from 20 s (2 steps) to 48 s (4 steps) on 16 vCPUs (AMD EPYC), summing to 3.9 min.", "r²SCAN+U single point with band energies, 3 runs (20 atoms, 180 k-points, spin-polarised): from 26 s to 31 s (both of those: bands at 76 k-points) on 16 vCPUs (AMD EPYC), summing to 83 s.", "Together these used 84 vCPU-minutes."]}}